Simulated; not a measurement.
{"step": "SiH3Cl* → SiH2Cl* + H*", "covered_by": "PF3*, 5 in the cell, or 3.7 a nm²", "face": "Mo₃Si(110)", "about": "Part of a network of reactions for the thermal atomic layer deposition of Mo3Si on itself. The slab was cut from the crystal at rev-vdW-DF2's lattice (a = 4.891 Å), and is 6.7 Å thick, with its lowest 44% of atoms held and Si outermost. In rev-vdW-DF2 it had the lowest surface energy of 15 endings of 5 low-index faces that aren't polar, each in its smallest cell, at chemical potentials midway between those of the film's equilibria with its two neighbouring solids. In rev-vdW-DF2's tests of this slab with Cl, CO and an adatom, a finer k-mesh than the energies' moved an energy of adsorption by up to 0.008 eV (0.5%), a wider cell (where the site was the same) by 0.005 eV (0.3%), and more held layers by 0.05 eV (3.1%), where the percentages are of those energies' mean size.", "method": "Plane-wave PAW DFT in our DFT code. rev-vdW-DF2 made the structures and vibrations, from starts that learned potentials proposed, and r²SCAN+rVV10, optB88-vdW and RPBE are single points on those structures. optB88-vdW is close kin to rev-vdW-DF2, so their agreement shows little. RPBE has no dispersion, so it binds large fragments too weakly, to the slab and to each other. A star marks what is adsorbed. Energies are electronic, with no zero-point energy unless they say so. PET-MAD ran with D3 dispersion. The slab is Mo48Si24, with its lowest 32 atoms held, in a cell of 1.35 nm² by 22.5 Å, with a dipole correction. Its k-mesh is 2×2 shifted for structures and 3×3 shifted for energies, which are extrapolated from a Gaussian smearing of 0.2 eV. Each energy had a search for lower electronic states. rev-vdW-DF2's also tested for a magnet, and the other methods have spin only where it found one. In a bond or a structure the slab's atoms are marked (s) and the layer's (l), and z is from the slab's highest atom under the layer alone. Atoms count as bonded within 1.22 times the sum of their covalent radii plus 0.1 Å, and hollows of different stacking aren't told apart. Wavenumbers are with the slab held still, so by the reduced mass the stretch of a bond to one of its atoms is too low, by up to about half where that atom is much the lighter. The layer is held still too, so the stretch of a heavy atom's bond to one of its light atoms can be several times too low. The layer's copies are spectators, and whatever the equation names is added to them. Every structure has that same count, which stay whole on the slab but are arranged anew, and its energy is taken against the layer alone, as its own search arranged it, which needn't be the lowest way. What is added can squeeze the spectators into the rest of a small cell, which can cost more than on a wide face at this coverage. Only a metal atom that is added, bare or in a complex, may bond to spectators, and not if one of its ligands is their like. Any other bond to one counts as another species, and so as another step. Whether such a layer would form, or last at a process's temperature, isn't tested here. Each reactant and product is at its lowest found, in a cell of its own with the whole layer. But SiH3Cl* was sought by landing the free molecule, so a lower form may lie behind a barrier. A path may pass through such a form, and the values still count from the given one.", "the_layer_alone_in_rev-vdW-DF2": {"copies_by_their_bonds": {"P to 1 Mo": 5}}, "search": "The learned potential PET-MAD began 18 scans and 40 guesses with the bonds half made, tried tops in 80 further arrangements of the spectators, and refined the lowest. DFT tried 2 of its lowest paths, and a lower one may exist. Moves between sites, of the spectators too, are taken to be faster than the step.", "known_errors": ["Against 15 barriers of small molecules on Ru, Rh, Ir and NiAl, derived from measurements (three are those of functionals that match molecular beams, one of them RPBE), the mean absolute error was 0.41 eV (46% of the mean size) in rev-vdW-DF2, 0.50 (55%) in r²SCAN+rVV10, 0.35 (39%) in optB88-vdW and 0.16 (18%) in RPBE. On average rev-vdW-DF2 put the 7 from the gas 0.56 eV (77%) too low, the 5 splittings on the surface 0.29 eV (31%) too low and the 3 recombinations 0.28 eV (22%) too high. In rev-vdW-DF2, 29 differences between them of over 0.2 eV (0.87 on average) were 58% off, and 86% had the right sign. So rev-vdW-DF2 missed our pass mark (0.2 eV and 25%, with differences under 50% off and 85% right in sign). RPBE met it. Trends between faces are barely tested. No measured case had a halogen, a precursor or a large ligand, or was on Mo or a silicide.", "That check is of clean faces. Among spectators only two values were checked, water's binding among O on Ru and CO's barrier to burning among O on Rh (with 0.44 of a layer, against the measured 0.5), and the mean absolute error was 0.18 eV (20% of the mean size) in rev-vdW-DF2, 0.33 (37%) in r²SCAN+rVV10, 0.18 (21%) in optB88-vdW and 0.27 (30%) in RPBE. These are too few for a pass.", "A lower arrangement may exist. A fragment that is no step's reactant has seldom had such a start.", "Of 161 random states and tops on covered faces, a search twice as long from another seed found one lower by over 0.1 eV for 29 (18%), by 1.12 eV at most, and only a higher one for 25. It found one for 1 of the 2 that had none.", "In 14 random cases with no spin in the narrower cells, VASP's r²SCAN+rVV10 gave the saddles' heights over their two ends within 0.008 eV of this program's on average (1.0% of their mean size), and 0.04 eV at worst."], "outcome": "The top is a saddle that was converged on DFT's forces, with a negative curvature along its mode. DFT relaxations from its two sides gave the structures before and after it. Those could stop at 0.05 eV/Å, so either may be a shelf and no true minimum.", "top_above_the_reactants_eV": {"covered": {"rev-vdW-DF2": 0.25, "r²SCAN+rVV10": 0.27, "optB88-vdW": 0.25, "RPBE": 0.28, "range": "0.03 eV, 11% of their mean size (0.02 eV without RPBE)"}, "clean": {"rev-vdW-DF2": 0.17, "r²SCAN+rVV10": 0.21, "optB88-vdW": 0.17, "RPBE": 0.16}}, "top_above_the_free_molecule_eV": {"covered": {"rev-vdW-DF2": -0.65, "r²SCAN+rVV10": -0.78, "optB88-vdW": -0.56, "RPBE": 0.47, "range": "1.25 eV, 203% of their mean size (0.22 eV without RPBE)", "signs": "differ, but only by RPBE's"}, "clean": {"rev-vdW-DF2": -1.4, "r²SCAN+rVV10": -1.48, "optB88-vdW": -1.26, "RPBE": -0.73}}, "top_above_the_products_eV": {"covered": {"rev-vdW-DF2": 0.36, "r²SCAN+rVV10": 0.32, "optB88-vdW": 0.33, "RPBE": 0.38, "range": "0.06 eV, 17% of their mean size (0.04 eV without RPBE)"}, "clean": {"rev-vdW-DF2": -0.09, "r²SCAN+rVV10": -0.11, "optB88-vdW": -0.1, "RPBE": -0.13}}, "reaction_energy_eV": {"covered": {"rev-vdW-DF2": -0.11, "r²SCAN+rVV10": -0.06, "optB88-vdW": -0.08, "RPBE": -0.1, "range": "0.05 eV, of values near zero (0.05 eV without RPBE)", "signs": "agree"}, "clean": {"rev-vdW-DF2": 0.25, "r²SCAN+rVV10": 0.32, "optB88-vdW": 0.27, "RPBE": 0.29}}, "rise_of_the_top_from_the_clean_face_eV": {"rev-vdW-DF2": 0.75, "r²SCAN+rVV10": 0.71, "optB88-vdW": 0.7, "RPBE": 1.2, "range": "0.50 eV, 60% of their mean size (0.05 eV without RPBE)", "signs": "agree"}, "entrance": "PET-MAD pressed the molecule through the layer onto the slab and lifted it off in several ways, and DFT relaxed only the highest point of the lowest one or two, with the height of its centre held and springs that keep its bonds from stretching far, which can raise it. A point whose layer then moved by over 0.8 Å is passed over, so the easiest way in may be lower. It lay 4.8 Å from the slab, and at -0.15 eV against the free molecule in rev-vdW-DF2. So no clear barrier over the gas was seen, but the potential may hide one further in.", "rates": {"about": "By transition-state theory, at kT/h over the highest in free energy of the top and the two sides, with no tunnelling, diffusion or count of equivalent paths. Where two fragments meet, a constant is per site, and is to be multiplied by both coverages. The adsorbate's atoms vibrate harmonically on a rigid slab, with imaginary modes and those under 50 cm⁻¹ raised to that, which understates the entropy of what is loosely bound. They leave out the layer's own vibrations and the entropy of its arrangements.", "°C": [200, 300, 400], "forward": {"rev-vdW-DF2_zero_point_change_to_the_top_eV": -0.07, "rev-vdW-DF2_prefactor_over_the_top_at_300_°C_per_s": "1.2e+13", "log10_rate_constant_per_s": {"rev-vdW-DF2": [11.1, 11.5, 11.8], "r²SCAN+rVV10": [10.9, 11.3, 11.7], "optB88-vdW": [11.1, 11.5, 11.8], "RPBE": [10.8, 11.2, 11.6], "range": [0.3, 0.3, 0.2], "range_without_RPBE": [0.2, 0.2, 0.1]}}, "backward": {"rev-vdW-DF2_zero_point_change_to_the_top_eV": 0.0, "rev-vdW-DF2_prefactor_over_the_top_at_300_°C_per_s": "4.8e+12", "log10_rate_constant_per_s": {"rev-vdW-DF2": [8.9, 9.6, 10.0], "r²SCAN+rVV10": [9.2, 9.8, 10.3], "optB88-vdW": [9.1, 9.8, 10.2], "RPBE": [8.6, 9.3, 9.8], "range": [0.6, 0.5, 0.5], "range_without_RPBE": [0.3, 0.2, 0.3]}}, "from_the_gas": {"about": "Of an ideal gas that is trapped at every collision, and then either leaves or takes this step, on 15 sites a nm². It assumes a free way to where the path begins, which may be a ready hole in the layer, so the real chance may be orders of magnitude lower.", "collisions_per_site_and_s_at_10_Pa": [9900.0, 9000.0, 8300.0], "log10_chance_per_collision_if_the_way_in_is_free": {"rev-vdW-DF2": [0.0, 0.0, 0.0], "r²SCAN+rVV10": [0.0, 0.0, 0.0], "optB88-vdW": [0.0, 0.0, -0.1], "RPBE": [-8.8, -7.9, -7.2], "range": [8.8, 7.9, 7.2], "range_without_RPBE": [0.0, 0.0, 0.1]}}}, "in_rev-vdW-DF2": {"apart": {"SiH3Cl*": "Si to 2 Mo and 2 Si; H to 1 Mo (×2)", "H*": "H to 1 Mo", "SiH2Cl*": "Si to 3 Mo and 1 Si; H to 1 Mo"}, "along_the_path": {"before": {"eV_against_the_top_on_the_structures_mesh": -0.24, "parting_Si1–H3_Å": 1.69, "bonded": "Si to 2 Mo and 2 Si; H to 1 Mo (×2)"}, "top": {"eV_against_the_top_on_the_structures_mesh": 0.0, "parting_Si1–H3_Å": 2.39, "bonded": "Si to 2 Mo and 2 Si; H to 1 Mo (×2)"}, "after": {"eV_against_the_top_on_the_structures_mesh": -0.02, "parting_Si1–H3_Å": 2.69, "bonded": "Si to 2 Mo and 2 Si; H to 1 Mo; H to 1 Mo and 1 Si"}}, "at_the_top": {"bonds_to_the_slab_Å": {"Si1–Mo(s)": [2.55, 2.7], "Si1–Si(s)": [2.7, 2.78], "H2–Mo(s)": [1.83], "H3–Mo(s)": [1.8]}, "own_bonds_Å": {"Si1–H2": 1.68, "Si1–H4": 1.49, "Si1–Cl5": 2.1}, "bader_charge_e": -0.49, "bader_charges_e": {"Si1": 1.67, "H2": -0.54, "H3": -0.29, "H4": -0.61, "Cl5": -0.71}, "work_function_eV": {"the_layer_alone": 5.36, "with_it": 5.38}, "wavenumbers_cm-1": "473i 61 88 143 221 273 479 562 578 734 792 1250 1505 1565 2147", "to_the_nearest_spectators_Å": ["H4–F(l) 2.99", "Cl5–F(l) 3.06", "Si1–F(l) 3.23"], "structure_Å": "Si1 0.00 0.00 1.70; H2 0.57 -1.55 1.40; H3 -0.87 2.16 1.16; H4 -1.11 -0.42 2.60; Cl5 1.45 0.47 3.15; Mo(s) 0.49 -1.57 -0.43; Mo(s) -0.32 1.42 -0.39; Si(s) -1.92 -0.73 -0.04; Si(s) 2.09 0.57 -0.03; F(l) -2.63 -2.97 2.32; F(l) 4.05 1.78 2.18; F(l) -2.61 1.43 2.96"}}, "notes": ["Where a top lies below the reactants or the products, the barrier is only the rise to the higher of those.", "In RPBE the reactant lies above the free molecule at this structure, so barriers and rates from that state mean little there."], "run_times": ["a search for a fragment's layers with the learned potential PET-MAD (120 atoms): 2,661 s on 16 vCPUs (AMD EPYC).", "anneals by molecular dynamics, and relaxations with a learned potential, and not DFT (92 atoms): 115 s on one shared H100.", "relaxations with a learned potential, and not DFT (92 atoms): 2 s on one shared H100.", "rev-vdW-DF2 relaxation of a slab in our DFT code, 5 runs (92 atoms): 97 to 126 s each on 16 vCPUs (AMD EPYC).", "rev-vdW-DF2 single point on a slab in our DFT code, with a search for lower electronic states, 3 runs (92 to 97 atoms): 21 to 870 s each on 16 vCPUs (AMD EPYC, Intel Xeon).", "a search for a fragment's poses with the learned potential PET-MAD (77 atoms): 253 s on 16 vCPUs (AMD EPYC).", "a search for a step's saddles with the learned potential PET-MAD, 2 runs (77 to 97 atoms): 780 to 1,661 s each on 16 vCPUs (AMD EPYC).", "a search for a fragment's poses among spectators with the learned potential PET-MAD (97 atoms): 1,364 s on 16 vCPUs (Intel Xeon).", "rev-vdW-DF2 search for a saddle and its ends in our DFT code, with the learned potential PET-MAD choosing the steps (97 atoms): 1,555 s on 16 vCPUs (Intel Xeon).", "r²SCAN+rVV10 single point on a slab in our DFT code, with a search for lower electronic states, 2 runs (92 to 97 atoms): 149 to 239 s each on 16 vCPUs (AMD EPYC).", "optB88-vdW single point on a slab in our DFT code, with a search for lower electronic states, 2 runs (92 to 97 atoms): 75 to 77 s each on 16 vCPUs (AMD EPYC).", "RPBE single point on a slab in our DFT code, with a search for lower electronic states, 2 runs (92 to 97 atoms): 40 to 72 s each on 16 vCPUs (AMD EPYC).", "rev-vdW-DF2 force constants of an adsorbate by finite differences in our DFT code (97 atoms): 735 s on 16 vCPUs (Intel Xeon)."]}